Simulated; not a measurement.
{"formula": "MgAlCrS4", "space_group": "Imma", "property": "band gap", "method": {"name": "HSE06, without phonons or spin–orbit coupling", "program": "dft", "known_error": "In our tests on 44 magnetic insulators of 3d metals, HSE06 missed the measured gap, mostly an edge of absorption, by 0.7 eV on average, and was usually too wide."}, "notes": ["Whether the gap is direct is judged in the zone of the magnetic cell, which is twice as large as the crystal's primitive cell and folds its bands.", "HSE06 can open a false gap in a magnetic chalcogenide, pnictide or intermetallic compound of V, Cr, Fe, Co or Ni that is really a metal, or make a real gap far too wide: in one of our tests three times the measured one.", "The remaining notes are on the crystal's structure and ground state.", "r²SCAN can choose the wrong magnetic order, or give one to a crystal that really has none."], "caution": "The crystal's structure or ground state is in some doubt; see the notes after the results.", "structure": {"cell": {"a": 7.103, "b": 7.195, "c": 10.174}, "sites": [["Mg", "4c", 0.25, 0.25, 0.25], ["Al", "4e", 0, 0.25, 0.6363], ["Cr", "4a", 0, 0, 0], ["S", "8h", 0, 0.0055, 0.2375], ["S", "8i", 0.2357, 0.25, 0.9989]], "relaxed_in": "r²SCAN", "starting_structure": "a calculated one from the Alexandria database"}, "values": {"band_gap_eV": 2.21, "gap_type": "indirect", "least_direct_gap_eV": 2.47}, "ground_state": {"method": "r²SCAN", "program": "dft", "energy_above_hull_meV_per_atom": 35, "band_gap_eV": 1.44, "magnetic_order": "antiferromagnetic"}, "notes_on_the_results": {"notes": ["The remaining notes are on the crystal's structure and ground state.", "Another structure of this formula, one from the Materials Project in space group Imma too but with its atoms arranged differently, lies 29 meV per atom below the crystal."]}, "run_times": {"this_property": ["HSE06 single point with band energies (28 atoms, 18 k-points, bands at 7 k-points, spin-polarised): 76 s on 16 vCPUs (AMD EPYC)."]}}